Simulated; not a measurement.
{"material": "Fm-3m Co₂FeSi(111) on P6₃/mmc Zr₃Al₃C₅(0001)", "family": "joints between two conductors", "design": {"substrate": "Zr3Al3C5", "film": "Co2FeSi", "fit": 1}, "method": "One abrupt interface between two stoichiometric slabs in vacuum, at 0 K, with the film strained to the substrate. Indices are on the axes of each space group's standard setting. Each crystal was relaxed beforehand in r²SCAN+rVV10 in VASP. The learned potential PET-MAD ranked its faces and endings, and with D3 chose the arrangement, and but for magnetic metals and some other magnets set the film's thinning and inner displacements and each slab's far face, which DFT holds as they are. r²SCAN+rVV10 in our DFT code (PAW, 480 eV, dipole correction) relaxed up to 6 Å on each side of the interface, and the same atoms of each slab alone, for up to three pairs of endings. The values are those of the pair with the highest work of separation less the cost of its two cuts, which is the potential's less what the bare slabs gain in DFT.", "check_against_measurements": {"summary": "The works were compared with published values for 30 pairs. The 6 pairs of solid elements, whose values rest on estimated surface energies, were 0.27 J/m² off (root mean square), but the 24 of a metal on a carbide, nitride or boride, mostly measured as liquid drops and then raised by 28% (the median by which the solid metals' calculated surface energies exceed their liquids' measured surface tensions), were 1.3 J/m² too high on average, and their differences hardly beat predicting none (1.15 against 1.26 J/m²). The work functions of 41 faces, nearly all of elements, were 0.31 eV off, and 0.11 eV too low on average. Works between other compounds, and the distance, are unchecked. About a fifth of the library was added after this comparison: most of its magnets, ordered alloys and semimetals, every crystal of over 24 atoms, and those with Pr, Nd or a noble gas.", "properties": {"work of separation": {"bar": "missed, with an error in a change of 1.18 J/m², against a bar of 0.45 and 1.44 for predicting no change", "least_change_taken_as_resolved": "1.45 J/m²"}, "contact potential": {"bar": "missed, with an error in a change of 0.41 eV, against a bar of 0.30 and 0.82 for predicting no change", "least_change_taken_as_resolved": "0.45 eV"}}}, "warnings": ["r²SCAN often makes a magnetic metal's moments too large, as it may Co₂FeSi's.", "Nothing tests how far the two crystals would react in time, or whether this interface could be grown. Other faces, endings or oxygen contents can give very different values."], "caution": "Some of these results are doubtful; see the notes after them.", "substrate": {"formula": "Zr3Al3C5", "space_group": "P6_3/mmc", "lattice_lengths_A": [3.344, 3.344, 27.586], "face": "(0001)", "cells_in_the_ending": 1, "outer_planes_before_relaxing": "Al, C at 0.7 Å, Zr at 2.3 Å", "on_the_relaxed_bare_face": "each element's outermost atom lies at a depth of 0.0 Å for Al, 0.5 Å for C and 2.2 Å for Zr", "bare_work_function_eV": 2.8}, "film": {"formula": "Co2FeSi", "space_group": "Fm-3m", "lattice_lengths_A": [5.587, 5.587, 5.587], "face": "(111)", "cells_in_the_ending": 1, "outer_planes_before_relaxing": "Co, Fe at 0.8 Å, Co at 1.6 Å, Si at 2.4 Å", "on_the_relaxed_bare_face": "each element's outermost atom lies at a depth of 0.0 Å for Co, 0.8 Å for Fe and 2.4 Å for Si", "note": "The lattice lengths are the unstrained crystal's, and the bare levels the strained film's.", "bare_work_function_eV": 4.76}, "fit": "3 cells of Co₂FeSi(111) on 4 of Zr₃Al₃C₅(0001), with [11-2] along [11-20], in 38.7 Å² and 92 atoms; the film is strained by −2.3% and −2.3% in the plane and +2.5% along its normal", "values": {"work_of_separation_J_per_m2": 3.29, "shortest_distance_across_A": 2.15, "contact_potential_eV": 1.96}, "standard_errors": {}, "definitions": {"work_of_separation_J_per_m2": "The energy to part the interface into two relaxed slabs, with the film still strained.", "shortest_distance_across_A": "The shortest distance between an atom of the substrate and one of the film.", "contact_potential_eV": "The film's work function less the substrate's, on the bare faces that join."}, "search": ["the learned potential PET-MAD, with D3's dispersion, relaxed 48 placings of 6 pairs of endings, and has a work of separation of 3.33 J/m² for this one", "Zr₃Al₃C₅ ends, before relaxing and in one cell of its face, in Al, C at 0.7 Å, Zr at 2.3 Å", "Co₂FeSi ends, before relaxing and in one cell of its face, in Co, Fe at 0.8 Å, Co at 1.6 Å, Si at 2.4 Å", "the potential has no spin, and was given Ni in place of Co and Cr in place of Fe", "in the search, magnetic Co₂FeSi kept its bulk's structure throughout"], "other_endings": ["in the same DFT with Co₂FeSi ending in Fe, Co at 0.8 Å, Si at 1.6 Å, Co at 2.4 Å, which ranks 0.33 J/m² behind: contact potential +1.19 eV and work of separation 2.80 J/m², with a bare work function of 3.99 eV for Co₂FeSi and Fe–Al nearest across (its joined cell's furthest atom, of Fe, moved 0.37 Å)", "in the same DFT with Zr₃Al₃C₅ ending in AlC, Al at 2.0 Å, C at 2.7 Å and Co₂FeSi ending in Fe, Co at 0.8 Å, Si at 1.6 Å, Co at 2.4 Å, which ranks 1.00 J/m² behind: contact potential −0.47 eV and work of separation 2.14 J/m², with a bare work function of 4.46 eV for Zr₃Al₃C₅, a bare work function of 3.99 eV for Co₂FeSi and Fe–C nearest across (its joined cell's furthest atom, of Al, moved 0.43 Å)"], "bonding": "shortest distance across 2.15 Å (Co–C, the film's atom first); contacts within 1.17 times their covalent radii and 0.7 Å of both atoms' shortest: Co–C 2.6 per nm² at 2.15 Å, Co–Al 15.5 per nm² at 2.26–2.78 Å, Fe–Al 7.7 per nm² at 2.56–2.77 Å", "magnetism": ["bulk Co₂FeSi is ferromagnetic, with 1.5 µB on Co and 3.1 µB on Fe and 6.0 µB for each formula unit, which came lowest from 10 collinear starts in VASP's r²SCAN before it was relaxed, by 186 meV for each magnetic atom; longer and non-collinear orders weren't tried, and the real crystal's may differ", "in our DFT code's spheres, which differ from VASP's, its magnetic atoms nearest the interface have 1.4 to 1.6 µB on Co and 2.8 to 3.0 µB on Fe, against 1.9 µB on Co and 2.9 µB on Fe at the bare face; inside the slab they have 3.0 µB on Fe and 1.5 µB on Co", "with spins started as in the bulk, the joined cell has 65.8 µB, and its parts 67.5"], "moments_of_the_structures_atoms_bohr_magnetons": [-0.0, -0.0, 0.0, 0.0, 0.0, -0.0, -0.0, 0.0, -0.0, 0.02, -0.02, -0.0, -0.0, 0.0, -0.0, 0.0, 0.0, -0.0, 0.01, -0.01, -0.01, -0.03, -0.0, -0.0, 0.0, -0.0, -0.0, 0.0, 0.0, 0.0, -0.0, 0.04, -0.02, -0.0, -0.0, 0.0, -0.0, -0.0, 0.0, 0.0, 0.0, -0.0, 0.04, -0.01, -0.05, 1.16, 2.95, 1.37, -0.02, 1.47, 3.03, 1.48, -0.01, 1.46, 3.01, 1.39, -0.02, 1.4, 2.8, 1.59, -0.05, 1.17, 2.95, 1.37, -0.02, 1.47, 3.02, 1.48, -0.01, 1.42, 3.0, 1.38, -0.03, 1.49, 2.98, 1.47, -0.05, 1.16, 2.95, 1.37, -0.02, 1.47, 3.02, 1.47, -0.01, 1.42, 3.01, 1.39, -0.03, 1.18, 2.8, 1.38], "structure": {"cell_A": [[6.689, 0.0, 0.0], [-3.344, 5.792, 0.0], [0.0, 0.0, 40.32]], "symbols": "Al C Al C Zr C Zr C Zr C Al Al C Al C Zr C Zr C Zr C Al Al C Al C Zr C Zr C Zr C Al Al C Al C Zr C Zr C Zr C Al Si Co Fe Co Si Co Fe Co Si Co Fe Co Si Co Fe Co Si Co Fe Co Si Co Fe Co Si Co Fe Co Si Co Fe Co Si Co Fe Co Si Co Fe Co Si Co Fe Co Si Co Fe Co", "substrate_atoms": 44, "positions_from_the_learned_potential_A": [[3.34, 5.79, 6.99], [1.67, 0.96, 7.19], [1.67, 0.97, 9.15], [0.0, 0.0, 10.03], [-0.0, 1.93, 11.46], [1.67, 0.97, 12.71], [-0.0, 0.0, 14.12], [0.0, 1.93, 15.48], [1.67, 0.97, 16.82], [3.36, 5.74, 18.27], [-0.12, 1.83, 19.06], [5.01, 2.89, 6.99], [-0.0, 3.86, 7.19], [0.0, 3.86, 9.15], [-1.67, 2.9, 10.03], [-1.67, 4.83, 11.46], [-0.0, 3.86, 12.71], [-1.67, 2.9, 14.12], [-1.68, 4.83, 15.48], [0.02, 3.84, 16.78], [-1.67, 2.9, 18.17], [-1.52, 4.78, 19.04], [-0.0, 5.79, 6.99], [5.01, 0.96, 7.19], [5.02, 0.97, 9.15], [3.35, 0.0, 10.03], [3.34, 1.93, 11.46], [5.02, 0.97, 12.71], [3.34, 0.0, 14.12], [3.34, 1.93, 15.48], [4.99, 0.96, 16.79], [3.38, 0.04, 18.26], [3.31, 2.08, 19.05], [1.67, 2.89, 6.99], [3.34, 3.86, 7.19], [3.35, 3.86, 9.15], [1.67, 2.9, 10.03], [1.67, 4.83, 11.46], [3.34, 3.86, 12.71], [1.68, 2.9, 14.12], [1.67, 4.83, 15.47], [3.36, 3.89, 16.79], [1.62, 2.91, 18.28], [1.67, 4.84, 19.2], [0.6, 2.93, 33.33], [1.72, 1.0, 32.51], [2.83, 2.93, 31.68], [0.6, 2.93, 30.85], [1.72, 1.0, 30.03], [2.83, 2.93, 29.2], [0.6, 2.93, 28.37], [1.72, 1.0, 27.55], [2.83, 2.93, 26.72], [0.6, 2.93, 25.9], [1.72, 1.0, 25.07], [2.83, 2.93, 24.24], [0.6, 2.93, 23.42], [1.72, 1.0, 22.59], [2.83, 2.93, 21.76], [0.6, 2.93, 20.94], [-2.74, 4.86, 33.33], [-1.63, 2.93, 32.51], [-0.51, 4.86, 31.68], [-2.74, 4.86, 30.85], [-1.63, 2.93, 30.03], [-0.51, 4.86, 29.2], [-2.74, 4.86, 28.37], [-1.63, 2.93, 27.55], [-0.51, 4.86, 26.72], [-2.74, 4.86, 25.9], [-1.63, 2.93, 25.07], [-0.51, 4.86, 24.24], [-2.74, 4.86, 23.42], [-1.63, 2.93, 22.59], [-0.51, 4.86, 21.76], [-2.74, 4.86, 20.94], [3.95, 1.0, 33.33], [1.72, 4.86, 32.51], [-0.51, 1.0, 31.68], [3.95, 1.0, 30.85], [1.72, 4.86, 30.03], [-0.51, 1.0, 29.2], [3.95, 1.0, 28.37], [1.72, 4.86, 27.55], [-0.51, 1.0, 26.72], [3.95, 1.0, 25.9], [1.72, 4.86, 25.07], [-0.51, 1.0, 24.24], [3.95, 1.0, 23.42], [1.72, 4.86, 22.59], [-0.51, 1.0, 21.76], [3.95, 1.0, 20.94]], "relaxed_positions_A": [[3.34, 5.79, 6.99], [1.67, 0.96, 7.19], [1.67, 0.97, 9.15], [0.0, 0.0, 10.03], [0.0, 1.93, 11.46], [1.67, 0.97, 12.71], [0.0, 0.01, 14.11], [0.01, 1.93, 15.49], [1.66, 0.96, 16.81], [3.39, 5.73, 18.28], [-0.24, 1.81, 19.1], [5.01, 2.89, 6.99], [-0.0, 3.86, 7.19], [0.0, 3.86, 9.15], [-1.67, 2.9, 10.03], [-1.67, 4.83, 11.46], [0.0, 3.86, 12.71], [-1.67, 2.9, 14.1], [-1.67, 4.83, 15.49], [0.02, 3.84, 16.77], [-1.7, 2.9, 18.13], [-1.51, 4.77, 18.98], [-0.0, 5.79, 6.99], [5.01, 0.96, 7.19], [5.02, 0.97, 9.15], [3.35, 0.0, 10.03], [3.34, 1.93, 11.46], [5.02, 0.97, 12.71], [3.34, -0.0, 14.11], [3.34, 1.93, 15.49], [4.98, 0.97, 16.74], [3.39, 0.07, 18.26], [3.32, 2.05, 19.07], [1.67, 2.89, 6.99], [3.34, 3.86, 7.19], [3.35, 3.86, 9.15], [1.67, 2.9, 10.03], [1.67, 4.83, 11.46], [3.34, 3.86, 12.71], [1.68, 2.89, 14.11], [1.67, 4.82, 15.48], [3.37, 3.89, 16.77], [1.54, 2.9, 18.48], [1.71, 4.92, 19.19], [0.93, 2.92, 33.05], [2.05, 0.99, 32.23], [3.16, 2.92, 31.4], [0.93, 2.92, 30.57], [2.05, 0.99, 29.75], [3.16, 2.92, 28.92], [0.93, 2.92, 28.09], [2.05, 0.99, 27.27], [3.16, 2.92, 26.44], [0.93, 2.91, 25.64], [2.05, 0.97, 24.8], [3.16, 2.91, 24.04], [0.96, 2.92, 23.1], [2.06, 0.95, 22.4], [3.22, 2.85, 21.61], [1.19, 2.95, 20.61], [-2.41, 4.85, 33.05], [-1.3, 2.92, 32.23], [-0.18, 4.85, 31.4], [-2.41, 4.85, 30.57], [-1.3, 2.92, 29.75], [-0.18, 4.85, 28.92], [-2.41, 4.85, 28.09], [-1.3, 2.92, 27.27], [-0.18, 4.85, 26.44], [-2.41, 4.85, 25.67], [-1.3, 2.92, 24.82], [-0.18, 4.83, 23.99], [-2.43, 4.85, 23.23], [-1.3, 2.93, 22.43], [-0.23, 4.78, 21.43], [-2.61, 4.88, 20.95], [4.28, 0.99, 33.05], [2.05, 4.85, 32.23], [-0.18, 0.99, 31.4], [4.28, 0.99, 30.57], [2.05, 4.85, 29.75], [-0.18, 0.99, 28.92], [4.28, 0.99, 28.09], [2.05, 4.85, 27.27], [-0.18, 0.99, 26.44], [4.28, 0.98, 25.66], [2.04, 4.85, 24.8], [-0.18, 1.0, 24.02], [4.28, 0.96, 23.22], [2.02, 4.85, 22.4], [-0.18, 1.09, 21.55], [4.32, 0.92, 20.9]], "largest_force_eV_per_A": 0.079}, "notes_on_the_results": {"warnings": ["Zr₃Al₃C₅ has few states at its Fermi level, which its faces, strain or doping can therefore move, and it's calculated without spin–orbit coupling."]}, "run_times": ["structure search with the learned potential PET-MAD and D3 (92 atoms): 138 s on 16 vCPUs (AMD EPYC).", "r²SCAN+rVV10 relaxation of a slab in our DFT code, 8 runs (44 to 92 atoms): 44 to 2,399 s each on 16 vCPUs (AMD EPYC).", "r²SCAN+rVV10 single point of a slab in our DFT code, 3 runs (92 atoms): 331 to 828 s each on 60 vCPUs (AMD EPYC, Intel Xeon).", "r²SCAN+rVV10 single point of a slab in our DFT code, 4 runs (44 to 48 atoms): 38 to 334 s each on 16 vCPUs (AMD EPYC)."]}